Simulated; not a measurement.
{"formula": "La2Rh2In", "space_group": "P4/mbm", "property": "surface energy and work function", "of": {"face": "(2 0 1)", "termination": "Rh, with La at 0.31 Å beneath it as cut"}, "method": {"name": "r²SCAN on a slab", "program": "dft", "known_error": "In our r²SCAN tests, work functions were 0.2 eV too low on average and up to 0.7 (37 faces of 16 crystals), and five elements' mean surface energies within 21% of measurement; compounds' are untested."}, "notes": ["The surface stress is rough: in our test on one face of a metal, it went from 0.8 to 1.9 N/m with the mesh and the thickness.", "The cut breaks 14.2 La–Rh (2.89 to 3.09 Å), 9.4 La–In (3.47 Å), 4.7 Rh–In (2.98 Å) and 2.4 La–La (3.70 Å) bonds per nm², for the two new faces together.", "The slab is bare and stoichiometric. A learned potential (PET-OMat) chose its cut and starting positions, from which r²SCAN relaxed it, with its middle held. A reconstruction may have been missed, and no other thickness was tried."], "structure": {"cell": {"a": 7.676, "c": 3.969}, "sites": [["La", "4g", 0.1703, 0.6703, 0], ["Rh", "4h", 0.3639, 0.8639, 0.5], ["In", "2b", 0, 0, 0.5]], "relaxed_in": "r²SCAN", "starting_structure": "a calculated one from the Materials Project", "slab": {"atoms": 40, "thickness_A": 11.0, "surface_cell": {"a": 7.68, "b": 11.04, "gamma": 90.0}}}, "values": {"surface_energy_J_per_m2": 0.88, "work_function_eV": 3.18, "tensile_surface_stress_averaged_over_directions_N_per_m": 0.9, "outer_atoms_move_out_from_slab_middle_A": {"Rh": -0.46}}, "ground_state": {"method": "r²SCAN", "program": "dft", "energy_above_hull_meV_per_atom": 37, "magnetic_order": "none"}, "run_times": {"this_property": ["The learned potential PET-OMat, first guess at the structure, which DFT may not use (10 atoms): 11 s on 4 vCPUs (AMD EPYC).", "The learned potential PET-OMat, screening and relaxations of candidate slabs, 4 runs (at most 112 atoms): from 49 s (1 face) to 3.6 min (11 faces) on 16 vCPUs, summing to 6.5 min.", "r²SCAN relaxation in a fixed cell, 5 runs (cell with vacuum): from 79 s (30 atoms, 40 k-points, 6 steps) to 2.3 min (30 atoms, 40 k-points, 9 steps) on 16 vCPUs (AMD EPYC), summing to 8.8 min.", "r²SCAN single point, 9 runs: from 27 s (10 atoms, 1,008 k-points) to 2.1 min (40 atoms, 56 k-points, cell with vacuum) on 16 vCPUs (AMD EPYC), summing to 9.7 min.", "Together these used 6.7 vCPU-hours.", "These runs were for 5 cuts of its faces together."]}}